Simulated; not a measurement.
{"formula": "MoPd2Ge3", "space_group": "Pmc2_1", "property": "Bader charges", "method": {"name": "r²SCAN, with Bader's analysis of the density", "program": "our DFT code", "known_error": "In our tests on over 100 crystals, our DFT code's and VASP's mean charges of an element differed by 0.01 e in the median, and by about 0.3 e at most, in perchlorates, where our DFT code's match a calculation with all the electrons."}, "notes": ["Sites are numbered by element in the order of the structure's list, and are given only where an element's atoms differ by 0.05 e or more.", "A Bader charge is not an oxidation state: in a salt it's usually smaller, and in an alloy it also counts how the atoms share the space.", "Our own script averages the atoms' charges, and gives any maximum of the density on a bond between two like atoms of a non-metal or metalloid to those atoms.", "Electrons between the atoms, as in an electride, count as an atom's unless the density has a maximum there."], "values": {"mean_charges_e": {"Mo": 0.5, "Pd": -0.4, "Ge": 0.1}, "charges_of_unlike_sites_e": {"Pd1": -0.46, "Pd2": -0.35, "Ge1": 0.25, "Ge2": -0.07, "Ge3": 0.12}, "mean_basin_volumes_Å3": {"Mo": 15.1, "Pd": 17.0, "Ge": 15.2}}, "structure": {"cell": {"a": 3.546, "b": 9.432, "c": 5.666}, "sites": [["Mo", "2a", 0, 0.1059, 0], ["Pd", "2a", 0, 0.21, 0.4971], ["Pd", "2b", 0.5, 0.462, 0.5119], ["Ge", "2a", 0, 0.3772, 0.8322], ["Ge", "2b", 0.5, 0.0591, 0.682], ["Ge", "2b", 0.5, 0.279, 0.1877]], "relaxed_in": "r²SCAN", "starting_structure": "a calculated one from the Alexandria database"}, "ground_state": {"method": "r²SCAN", "program": "our DFT code", "energy_above_hull_meV_per_atom": 10, "magnetic_order": "none"}, "run_times": {"this_property": ["Our DFT code, r²SCAN single point with Bader charges (12 atoms, 462 k-points): 73 s on 4 vCPUs (AMD EPYC)."]}}